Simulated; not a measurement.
{"formula": "Cu6GaO8Cl", "space_group": "Fm-3m", "property": "electric field gradients and quadrupole couplings", "method": {"name": "r²SCAN", "program": "dft", "known_error": "In our tests on 74 crystals, none a known magnet or with a U, 83 quadrupole couplings lay typically 10% from the measured ones, but small ones can be far off, and in four salts with nearly degenerate d orbitals Fe's Mössbauer splittings were mostly 1.6 to 3 times too large."}, "notes": ["The gradients are for atoms at rest. Vzz is the tensor's principal value of largest size. A coupling is the size of eQVzz/h, for the isotope's tabulated quadrupole moment Q (Stone, IAEA, INDC(NDS)-0833, 2021).", "The remaining notes are on the crystal's structure and ground state.", "r²SCAN can choose the wrong magnetic order, or give one to a crystal that really has none."], "caution": "The crystal's structure or ground state is in some doubt; see the notes after the results.", "structure": {"cell": {"a": 8.971}, "sites": [["Cu", "24d", 0, 0.25, 0.25], ["Ga", "4a", 0, 0, 0], ["Cl", "4b", 0.5, 0.5, 0.5], ["O", "32f", 0.1389, 0.1389, 0.1389]], "relaxed_in": "r²SCAN", "starting_structure": "a calculated one, made by putting other elements into a structure from the Materials Project or the Crystallography Open Database and relaxing it with the learned potential PET-OMat"}, "values": {"sites": {"Cu": {"Vzz_1e21_V_per_m2": -7.11, "asymmetry": 0.12, "isotope": "63Cu", "quadrupole_coupling_size_MHz": 37.8, "highest_NQR_line_MHz": 19.0}, "Ga": {"Vzz_1e21_V_per_m2": 3.57, "asymmetry": 0.77, "isotope": "69Ga", "quadrupole_coupling_size_MHz": 14.7, "highest_NQR_line_MHz": 8.07}, "Cl": {"Vzz_1e21_V_per_m2": 0.45, "asymmetry": 0.43, "isotope": "35Cl", "quadrupole_coupling_size_MHz": 0.883, "highest_NQR_line_MHz": 0.455}, "O": {"Vzz_1e21_V_per_m2": -8.56, "asymmetry": 0.27, "isotope": "17O", "quadrupole_coupling_size_MHz": 5.3, "highest_NQR_line_MHz": 1.57}}}, "ground_state": {"method": "r²SCAN", "program": "dft", "energy_above_hull_meV_per_atom": 0, "magnetic_order": "antiferromagnetic"}, "notes_on_the_results": {"notes": ["Among the atoms of Cu, Vzz lies along 6 different directions.", "By Löwdin's projections, Cu's d orbitals hold 9.22 electrons, and dxy + dx²−y² − (dxz + dyz)/2 − dz² is −0.60, with z along the axis of Vzz. These counts move charge from anions to cations, so they compare only between sites with like neighbours, and to about 0.03 electron. A positive imbalance makes Vzz more positive, but uneven p orbitals, which aren't counted, often outweigh it.", "The gradients are those of the magnetic state, whose order, uneven filling of the orbitals or slight distortion can give a site a gradient or an asymmetry that the structure's symmetry forbids. Where it makes a site's atoms differ, the largest is given. Vzz runs from −7.11 to −3.90 at Cu and from −8.56 to −4.34 at O. An NQR line leaves out the hyperfine field of that order, which would split it.", "The remaining notes are on the crystal's structure and ground state.", "In its magnetic order, a distortion strains the crystal by up to 1.4% and shifts atoms by up to 0.08 Å, which is averaged out in the structure that is given.", "Without a U, the gap in r²SCAN of a compound with moments on an open d shell can be several times too narrow."]}, "run_times": {"this_property": ["r²SCAN single point with electric field gradients (32 atoms, 256 k-points, spin-polarised): 3.8 min on 16 vCPUs (Intel Xeon).", "r²SCAN single point (32 atoms, 256 k-points, spin-polarised): 3.9 min on 16 vCPUs (Intel Xeon).", "Together these used 2.0 vCPU-hours."]}}